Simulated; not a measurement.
{"formula": "IrBiAs", "space_group": "P2_1/c", "property": "orbital make-up of the electronic states", "method": {"name": "r²SCAN, with Löwdin's projections of the states", "program": "our DFT code", "known_error": "In our tests on 61 crystals, our DFT code and VASP agreed within 0.05 eV on a centre and 1 point on a share nine times in ten, but another choice of orbitals often changes a share by 10 to 60% of itself, and typically moves a centre by 0.1 eV, or by 0.3 for an early metal's d and 0.7 for a metal's p."}, "notes": ["Our DFT code projects the states on free atoms' orbitals, made orthogonal by Löwdin's method, and our own script averages over energy, so counts and shares are approximate.", "A shell's centre is the mean energy of the middle 80% of its filled states, over all its element's atoms, and its marks are the means around their 10% and 90% points. Its count includes its share of the bonds, so a formally empty shell has one too.", "Energies are from the valence-band top, and states are counted down to −12 eV, or −17 for Bi 6s, Bi 6p, As 4s and As 4p. A shell may have gaps between its marks, so its centre is a mean and needn't be a level. Weight in a distant band can pull a mark far out, and the centre too.", "The shares of the highest filled and the lowest empty state are means over any states that are degenerate with them. Those within 0.3 eV can differ, since a flatter band nearby can outweigh that state.", "The rest of the states lies in shells that aren't named, such as most elements' outer s, or in no orbital, as between the atoms. Most metals' empty p shells aren't projected on, so their neighbours' counts and shares take in part of that weight.", "These states are calculated without spin–orbit coupling, which would split Bi 6p and Ir 5d.", "The remaining notes are on the crystal's structure and ground state.", "Without spin–orbit coupling, the gap in r²SCAN of a compound of Pb, Bi or Po can be far wider than the real one, as it is in PbTe and Bi₂Te₃."], "values": {"filled_shells": {"Ir 5d": {"electrons_per_atom": 8.0, "centre_eV": -3.14, "lower_mark_eV": -5.4, "upper_mark_eV": -1.4}, "Bi 6s": {"electrons_per_atom": 1.8, "centre_eV": -11.06, "lower_mark_eV": -12.9, "upper_mark_eV": -6.8}, "Bi 6p": {"electrons_per_atom": 3.1, "centre_eV": -3.24, "lower_mark_eV": -7.4, "upper_mark_eV": -0.8}, "As 4s": {"electrons_per_atom": 1.7, "centre_eV": -11.46, "lower_mark_eV": -13.0, "upper_mark_eV": -6.2}, "As 4p": {"electrons_per_atom": 3.4, "centre_eV": -3.89, "lower_mark_eV": -6.8, "upper_mark_eV": -1.0}}, "shares_within_0.3_eV_of_the_valence_band_top_percent": {"Bi 6p": 39, "As 4p": 33, "Ir 5d": 19, "As 4s": 2, "Bi 6s": 1, "the rest": 5}, "shares_within_0.3_eV_of_the_conduction_band_bottom_percent": {"Ir 5d": 48, "As 4p": 14, "Bi 6p": 14, "As 4s": 11, "Bi 6s": 8, "the rest": 5}, "shares_of_the_highest_filled_state_percent": {"As 4p": 43, "Bi 6p": 38, "Ir 5d": 12, "Bi 6s": 2, "As 4s": 1, "the rest": 5}, "shares_of_the_lowest_empty_state_percent": {"Ir 5d": 51, "As 4p": 16, "As 4s": 11, "Bi 6p": 10, "Bi 6s": 7, "the rest": 5}}, "structure": {"cell": {"a": 6.546, "b": 6.465, "c": 6.573, "beta": 113.89}, "sites": [["Ir", "4e", 0.2051, 0.0162, 0.2018], ["Bi", "4e", 0.3464, 0.6293, 0.1345], ["As", "4e", 0.1484, 0.139, 0.8288]], "relaxed_in": "r²SCAN", "starting_structure": "a calculated one from the Alexandria database"}, "ground_state": {"method": "r²SCAN", "program": "our DFT code", "energy_above_hull_meV_per_atom": 0, "magnetic_order": "none"}, "run_times": {"this_property": ["Our DFT code, r²SCAN single point with density of states (12 atoms, 5×5×5 k-mesh, 810-point k-mesh for the density of states): 35 s on 16 vCPUs (AMD EPYC)."]}}